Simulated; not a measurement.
{"formula": "EuIF", "space_group": "P4/nmm", "property": "refractive index and optical absorption", "method": {"name": "r²SCAN+rVV10 by independent particles, moved to HSE06's gap, without excitons, local fields, phonons or spin–orbit coupling", "program": "dft", "known_error": "We have no test on magnets, and in our tests on 54 other crystals with direct gaps over 1.2 eV, it missed the refractive index measured below the gap by 3% on average."}, "notes": ["Spin–orbit coupling, which is left out, narrows the band gap by an estimated 0.28 eV, and may move the onsets by as much.", "The onsets share the error of HSE06's gap. In our tests on three rock-salt chalcogenides of divalent europium, HSE06's gap was 1 to 1.5 eV narrower than the measured one, and we have no test on its other compounds.", "The remaining notes are on the crystal's structure and ground state.", "r²SCAN can make the volume of a compound of divalent Eu 5% too small.", "r²SCAN puts europium's filled 4f states too high, so the real gap may be much wider than r²SCAN's.", "With spin–orbit coupling a gap in r²SCAN+rVV10 is usually too narrow, so it needn't be nearer the real one than the gap without.", "r²SCAN+rVV10 can choose the wrong magnetic order, or give one to a crystal that really has none."], "caution": "Some of these results are doubtful; see the notes after them.", "values": {"refractive_index_at_long_wavelengths": 1.92, "electronic_permittivity": 3.7, "refractive_index_at_589_nm": 1.98, "refractive_index_at_589_nm_by_polarisation": {"across c": 2.0, "along c": 1.92}, "birefringence_at_long_wavelengths": 0.072, "birefringence_at_589_nm": 0.081, "abbe_number": 22, "onset_of_direct_absorption_at_1_per_μm_eV": 3.46, "onset_above_band_gap_eV": 0.1, "onset_of_direct_absorption_at_10_per_μm_eV": 3.88, "direct_absorption_at_589_nm_per_μm": 0, "efficiency_of_an_ideal_solar_cell_0.5_μm_thick_by_direct_absorption_percent": 1.4}, "structure": {"origin_choice": 2, "cell": {"a": 4.197, "c": 8.772}, "sites": [["Eu", "2c", 0.25, 0.25, 0.1547], ["I", "2c", 0.25, 0.25, 0.6678], ["F", "2a", 0.75, 0.25, 0]], "relaxed_in": "r²SCAN+rVV10", "starting_structure": "a calculated one from the Alexandria database"}, "ground_state": {"method": "r²SCAN+rVV10", "program": "dft", "energy_above_hull_meV_per_atom": 0, "magnetic_order": "ferromagnetic", "kind_of_order_is_decided_in_this_method": false}, "notes_on_the_results": {"notes": ["Every transition is moved up by 2.01 eV, which makes the least direct gap 3.38 eV, as in HSE06. That is also its band gap, to within 0.02 eV.", "The transition across r²SCAN+rVV10's least direct gap, at Γ, is forbidden or nearly so: its Kane energy 2|p|²/m is under 0.01 eV. No transition at that point up to 3.0 eV higher has a mean Kane energy of 1 eV.", "Some polarisation reaches 1 per μm at 3.45 eV, and at 3.55 eV all of them do, a spread of 0.10 eV. By axis, it is first reached at 3.45 eV across c and 3.55 eV along c.", "Up to 10 eV, the mean ε₂, smoothed by 0.1 eV, has peaks of 1.8 at 4.1 eV, 1.1 at 5.4 eV and 7.1 at 8.6 eV.", "The shift exceeds the gap that it corrects, so the strength of the absorption near the edge is uncertain. Where that absorption is strong, the index is uncertain too, even at long wavelengths. In a magnet one shift for all transitions is crude, and those within an ion's own shell, which colour many such crystals, are missing. Local fields would lower the index and the absorption most for light polarised perpendicular to its layers. In our tests on four layered semiconductors, that index less the one within the layers was 0.2 to 0.6 too high, so a large birefringence may be half the real one, and a small one many times too small or of the wrong sign. If p, d or f levels of I form a band edge, spin–orbit coupling mixes them, which can brighten a weak or forbidden transition, though not one that parity forbids, and can shrink the spread between polarisations. r²SCAN+rVV10 misplaces the f levels of Eu, so the transitions from or to them are unreliable.", "The remaining notes are on the crystal's structure and ground state.", "The magnetic order is undecided, since the lowest states are too close to rank with confidence.", "The gap depends on the order: in r²SCAN+rVV10 and on the same k-points, another state, with opposed spins and no net moment, has a gap that is 0.16 eV wider."]}, "run_times": {"this_property": ["HSE06 single point with band energies (6 atoms, 75 k-points, bands at 6 k-points, spin-polarised): 19 s on 16 vCPUs (AMD EPYC).", "r²SCAN+rVV10 single point with independent-particle optics (6 atoms, 294 k-points, 147-point k-mesh for the optics, 101 bands, k·p interpolation between the k-points, spin-polarised): 2.7 min on 4 vCPUs (Intel Xeon).", "r²SCAN+rVV10 single point with independent-particle optics (6 atoms, 294 k-points, 1 k-point for the optics, 34 empty bands, spin-polarised): 1.9 min on 4 vCPUs (Intel Xeon).", "Together these used 23 vCPU-minutes."]}}